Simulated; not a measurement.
{"formula": "RuGa2", "space_group": "Fddd", "property": "relaxed structure and ground state", "method": {"name": "PBE+D3", "program": "dft", "in_general": "The crystal is relaxed with density functional theory in a plane-wave PAW code, using PBE+D3, with spin. That is PBE, a GGA functional, with the D3(BJ) correction for dispersion forces. DFT starts from a learned potential's guess (PET-MAD or PET-OMat) where that lies near the starting structure, and from the starting structure too where the guess goes far. A few collinear magnetic orders are tried wherever a moment survives, and the relaxation keeps the starting symmetry unless such an order lowers it. All this is at 0 K, for perfectly ordered crystals, without zero-point energy, spin–orbit coupling or a Hubbard U."}, "structure": {"origin_choice": 2, "cell": {"a": 4.728, "b": 8.153, "c": 8.697}, "sites": [["Ru", "8a", 0.125, 0.125, 0.125], ["Ga", "16f", 0.125, 0.4559, 0.125]], "relaxed_in": "PBE+D3", "starting_structure": "a calculated one from the Materials Project", "before_relaxation": {"space_group": "Fddd", "origin_choice": 2, "cell": {"a": 4.727, "b": 8.189, "c": 8.69}, "sites": [["Ru", "8a", 0.125, 0.125, 0.125], ["Ga", "16f", 0.125, 0.4559, 0.125]]}}, "values": {"volume_Å3_per_atom": 13.97, "density_g_per_cm3": 9.53, "formation_energy_eV_per_atom": -0.449, "band_gap_eV": 0.13, "least_direct_gap_eV": 0.91, "magnetic_order": "none"}, "notes_on_the_results": {"notes": ["Relaxed RuGa₂: space group Fddd, 6 atoms in the primitive cell, 13.97 Å³ per atom, 9.53 g/cm³", "Neighbours: Ru has 10 Ga (4 at 2.56, 2 at 2.70 and 4 at 2.74 Å) and 4 Ru at 3.21 Å. Ga has 5 Ru (2 at 2.56, 1 at 2.70 and 2 at 2.74 Å) and 5 Ga (2 at 2.58, 2 at 2.71 and 1 at 2.76 Å).", "Formation energy: −0.449 eV per atom, from hcp Ru (space group P6_3/mmc) and α-Ga (space group Cmce).", "Magnetism: no moments survive from a start with parallel spins.", "Band gap (PBE+D3): 0.13 eV, indirect, from Γ to a point near k = (0.67, 0, 0). The least direct gap is 0.91 eV, at a point near k = (0, 0, 0.55). Here k is in the reciprocal axes of the conventional cell."]}, "run_times": {"this_calculation": ["PBE+D3 single point, 4 runs (6 atoms): from 3 s (135 k-points, light settings) to 6 s (5×5×5 k-mesh, spin-polarised) on 4 vCPUs (AMD EPYC), summing to 18 s.", "PBE+D3 relaxation (6 atoms, 6×6×6 k-mesh, 5 steps): 7 s on 4 vCPUs (AMD EPYC).", "PBE+D3 single point with band energies, 3 runs (6 atoms, 256 k-points): from 4 s (bands at 19 k-points) to 8 s (bands at 259 k-points) on 4 vCPUs (AMD EPYC), summing to 16 s.", "s-dftd3, D3 dispersion energies at several volumes (6 atoms): 1 s on 4 vCPUs (Intel Xeon).", "Together these used 2.8 vCPU-minutes."]}}